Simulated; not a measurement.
{"material": "amorphous SiO₂/largely crystalline HfO₂ with an oxide layer of 50% Dy and 50% In, at 3.6×10¹⁴ cations/cm²", "family": "thinner and thicker dipole layers between amorphous silica and largely crystalline hafnia", "design": {"dopant": "Dy", "codopant": "In", "share": 50, "cations": 4}, "added_cations_1e14_per_cm2": {"Dy": 1.81, "In": 1.81}, "method": "Learned potentials made this structure. NEP89 quenched the two films, and PET-MAD relaxed them, and then, with every mass set to 25 u, melted the middle of the stack at 5000 K, held it at 3200 K for 4.5 ps, cooled it to 1400 K in 9 ps and then to 100 K, and relaxed it. r²SCAN in our DFT code at 500 eV (PAW, Γ point, dipole correction) then relaxed it for up to 12 steps, towards 0.12 eV/Å. Atoms tagged 0 stayed where the potentials put them, and those tagged 2 moved as one body. The undoped stacks' and crystalline oxides' values were calculated beforehand in our DFT code, with the same PAW files. A threshold shift is the vacuum step of a blank, which is the same stack with a layer of HfO₂, less this stack's. The learned potential is poor for open 4f shells, so it melted Y in place of Dy, and only the DFT relaxation tells the two apart. There Dy is trivalent, with its 4f electrons held in the core, so their levels are left out of the gap. The blank's layer has as many cations as this one. What HSE06 adds to the blank is taken from a blank with eight. No cell was tested for whether bonds still join the silica to the hafnia.", "check_against_measurements": "At this dose the method failed its check. With La, Al and Y, mean shifts from the blank were 0.165 V off, where predicting no shift gives 0.166, though the three came out in the measured order. From the stack with no layer, which wasn't the check's zero, they were 0.05 V off. The measured values were interpolated or scaled from other doses, and the other elements and quantities are unchecked at this one. Measured with Dy alone, in other stacks: about −0.25 V from a 1 nm cap, of which an unknown share reached the interface (Van Elshocht et al., Journal of Vacuum Science and Technology B 27, 209, 2009). No measured shift was compared for In.", "limits": "There is no silicon channel, gate metal or fixed charge, and the layer was put at the interface by hand. The potentials have no explicit long-range electrostatics. PET-MAD's energies favour large dipoles more than r²SCAN's do, so it probably exaggerates differences between layers. The slab's free faces can set its gap. The melt's height is fixed by an assumed volume for each oxide, which the added thickness mostly repeats.", "note": "This is one small glass. Its step scatters from glass to glass by 0.6 to 1.2 V, depending on the layer, so only the mean of many is a prediction. A state's shares are as our DFT code divides it among the atoms, and another division would give other shares.", "caution": "Some of these results are doubtful; see the notes after them.", "zero_of_the_shifts": "The blank only adds HfO₂ to HfO₂, which should shift nothing, yet its vacuum step lies 0.21 ± 0.05 V from that of the stack with no layer, for an unknown cause. So the zero of these shifts is unsure by about that much, and those from the blank were mostly more negative than the measured ones. This layer's mean shift is negative from the blank and positive from the stack with no layer, so the calculation doesn't show which way it moves a threshold.", "threshold_shift_of_all_cells_V": {"mean": -0.118, "standard_error": 0.064, "cells": 128, "mean_from_the_stack_with_no_layer": 0.095}, "r2SCAN": {"vacuum_step_hafnia_less_silica_eV": -1.552, "slab_gap_eV": 3.895, "highest_filled_state_shares": {"O": 0.94, "Si": 0.0, "Hf": 0.06, "Dy": 0.0, "In": 0.0}, "lowest_empty_state_shares": {"O": 0.52, "Si": 0.05, "Hf": 0.03, "Dy": 0.02, "In": 0.38}, "threshold_shift_V": -0.266, "largest_force_left_eV_per_angstrom": 0.075, "dopants": {"Dy": {"effective_coordination_number": 4.63, "oxygen_bond_angstrom": 2.268, "share_of_its_oxygens_on_Si": 0.22, "share_of_its_oxygens_on_Hf": 0.89}, "In": {"effective_coordination_number": 4.31, "oxygen_bond_angstrom": 2.1, "share_of_its_oxygens_on_Si": 0.56, "share_of_its_oxygens_on_Hf": 0.56}}, "Si_O_Si_bridges": 44, "oxygens_on_one_Si": 8, "O_O_bonds": 0}, "structure_from_the_learned_potentials": {"cell_angstrom": [10.5, 10.5, 28.0], "elements": "O O O Si O O Si Si O O O O O O Si O O Si Si O O O Si O O Si Si Si Si O O O Si Si O O O O O O O O O Si O Si O O O O O O Si Si Si O Si O Si O Si O O Si O Si Si O O O O O O O Hf Hf O O O Hf O O O Hf O Hf Hf O O O O Hf O Hf O O Hf O Hf O Hf O O Hf O Hf O O O O O O Hf O O O O Hf Hf Hf O O O O O Hf O Hf O O O Hf Hf Hf O O Hf O Hf O O O O O O O Dy In In O Dy O O O", "tags": "0101010001001100011110011111000000101000011100110011001110000000111100112121111221111222211111112111122221221222211122112221111212112112212211211111111111", "positions_angstrom": [[1.491, 1.993, 8.976], [2.302, 4.373, 10.429], [9.067, 2.102, 5.47], [4.559, 9.223, 11.994], [9.126, 8.83, 7.628], [1.983, 6.192, 12.594], [10.117, 4.784, 8.352], [3.852, 3.66, 6.639], [1.049, 8.034, 7.695], [4.5, 8.722, 10.464], [8.272, 7.332, 5.628], [5.706, 0.946, 8.197], [7.295, 2.224, 9.851], [0.414, 10.048, 9.209], [5.2, 6.271, 7.254], [8.322, 10.027, 5.433], [3.523, 3.583, 8.199], [0.829, 0.878, 10.003], [2.847, 5.685, 11.252], [9.099, 3.071, 12.518], [8.671, 8.763, 11.888], [2.605, 4.09, 5.727], [10.39, 8.672, 8.631], [8.559, 10.061, 15.02], [9.667, 6.281, 12.023], [9.331, 1.495, 12.262], [7.444, 9.804, 11.588], [9.264, 6.213, 10.414], [1.323, 4.971, 6.102], [8.034, 4.657, 5.824], [4.728, 7.453, 6.248], [4.507, 6.543, 8.701], [7.152, 0.854, 8.948], [3.943, 8.838, 6.544], [2.641, 6.999, 10.252], [4.949, 4.838, 6.55], [10.13, 4.894, 9.934], [9.481, 3.463, 7.648], [6.614, 1.457, 5.752], [8.233, 0.871, 7.729], [0.058, 4.29, 5.362], [7.27, 10.065, 9.978], [4.272, 0.297, 12.187], [3.752, 7.815, 9.362], [1.112, 4.947, 7.73], [1.286, 8.006, 6.082], [10.008, 1.383, 10.775], [3.714, 2.216, 10.44], [4.82, 10.1, 6.117], [6.773, 6.34, 7.515], [7.751, 5.695, 10.34], [9.898, 7.595, 9.797], [9.26, 3.594, 6.031], [5.319, 1.043, 6.607], [2.714, 3.08, 9.488], [1.702, 7.702, 14.876], [3.162, 1.363, 11.712], [9.29, 6.03, 7.713], [9.034, 8.709, 6.004], [0.013, 8.662, 5.354], [8.076, 6.075, 6.631], [2.578, 8.879, 5.694], [1.52, 6.485, 5.605], [8.101, 0.973, 6.107], [6.157, 9.131, 12.332], [2.062, 7.658, 13.314], [9.661, 7.765, 12.647], [0.659, 8.503, 12.746], [3.565, 8.89, 8.123], [4.25, 2.17, 6.211], [1.923, 0.468, 11.125], [7.194, 4.718, 13.133], [6.855, 5.554, 21.94], [5.008, 3.937, 18.227], [4.143, 5.791, 22.04], [4.713, 9.376, 18.256], [2.728, 5.622, 16.612], [7.65, 4.167, 18.914], [5.166, 7.144, 17.912], [4.259, 1.888, 22.079], [8.167, 0.439, 22.081], [6.983, 1.984, 16.609], [5.732, 6.635, 14.818], [9.654, 9.284, 18.415], [2.409, 6.891, 18.985], [6.924, 7.481, 21.253], [1.361, 3.747, 20.47], [5.221, 7.504, 22.472], [10.441, 3.671, 22.059], [5.761, 9.21, 16.322], [2.721, 2.354, 12.879], [1.25, 4.134, 16.76], [9.349, 7.496, 14.213], [10.393, 9.498, 14.688], [8.178, 1.606, 19.783], [0.279, 3.837, 14.911], [9.517, 9.261, 21.875], [0.114, 5.898, 16.679], [3.842, 5.526, 18.346], [10.435, 7.435, 18.666], [8.382, 2.459, 18.005], [7.983, 8.239, 22.646], [8.27, 6.364, 20.108], [9.133, 5.29, 21.633], [5.65, 2.137, 20.646], [2.093, 0.192, 16.956], [2.673, 2.297, 20.997], [4.853, 5.578, 20.225], [10.297, 0.84, 13.391], [2.289, 5.203, 21.476], [2.938, 0.18, 22.239], [8.442, 9.194, 20.164], [6.345, 4.059, 20.491], [7.977, 5.81, 16.55], [3.407, 9.778, 19.878], [0.311, 2.045, 19.978], [10.216, 6.95, 22.119], [4.132, 9.118, 21.709], [6.529, 7.291, 16.466], [7.366, 10.412, 16.54], [4.59, 3.838, 22.554], [5.451, 0.198, 22.199], [7.978, 3.478, 21.538], [2.958, 8.87, 17.159], [2.178, 4.123, 18.654], [9.181, 5.681, 18.247], [2.211, 2.361, 16.33], [9.344, 1.983, 21.416], [0.282, 9.032, 16.62], [0.165, 0.533, 22.026], [1.534, 0.159, 15.042], [5.336, 5.119, 13.64], [6.787, 0.298, 20.573], [1.539, 7.365, 17.037], [7.902, 0.699, 12.271], [2.836, 7.531, 21.935], [1.646, 0.401, 20.506], [0.979, 10.462, 18.615], [1.253, 7.008, 20.727], [5.758, 8.952, 20.306], [3.963, 0.667, 17.466], [10.47, 5.248, 20.019], [0.795, 8.977, 20.842], [6.361, 0.08, 18.518], [4.31, 5.408, 11.905], [3.467, 8.392, 12.901], [4.762, 2.592, 16.626], [1.289, 2.13, 14.252], [7.67, 3.768, 11.142], [8.064, 8.534, 17.371], [9.059, 5.181, 14.438], [4.793, 3.725, 14.826], [9.915, 3.718, 17.694], [9.06, 0.578, 17.544]]}, "structure_after_r2SCAN": {"cell_angstrom": [10.5, 10.5, 28.0], "elements": "O O O Si O O Si Si O O O O O O Si O O Si Si O O O Si O O Si Si Si Si O O O Si Si O O O O O O O O O Si O Si O O O O O O Si Si Si O Si O Si O Si O O Si O Si Si O O O O O O O Hf Hf O O O Hf O O O Hf O Hf Hf O O O O Hf O Hf O O Hf O Hf O Hf O O Hf O Hf O O O O O O Hf O O O O Hf Hf Hf O O O O O Hf O Hf O O O Hf Hf Hf O O Hf O Hf O O O O O O O Dy In In O Dy O O O", "tags": "0101010001001100011110011111000000101000011100110011001110000000111100112121111221111222211111112111122221221222211122112221111212112112212211211111111111", "positions_angstrom": [[1.491, 1.993, 8.976], [2.264, 4.373, 10.389], [9.067, 2.102, 5.47], [4.582, 9.246, 11.947], [9.126, 8.83, 7.628], [1.966, 6.218, 12.512], [10.117, 4.784, 8.352], [3.852, 3.66, 6.639], [1.049, 8.034, 7.695], [4.526, 8.713, 10.434], [8.272, 7.332, 5.628], [5.706, 0.946, 8.197], [7.263, 2.241, 9.82], [0.435, 10.035, 9.219], [5.2, 6.271, 7.254], [8.322, 10.027, 5.433], [3.523, 3.583, 8.199], [0.812, 0.889, 9.991], [2.809, 5.71, 11.161], [9.048, 3.171, 12.377], [8.699, 8.877, 11.817], [2.605, 4.09, 5.727], [10.39, 8.672, 8.631], [8.568, 10.167, 14.794], [9.575, 6.326, 11.978], [9.27, 1.597, 12.151], [7.435, 9.868, 11.564], [9.219, 6.225, 10.358], [1.323, 4.971, 6.102], [8.034, 4.657, 5.824], [4.728, 7.453, 6.248], [4.507, 6.543, 8.701], [7.152, 0.854, 8.948], [3.943, 8.838, 6.544], [2.586, 7.032, 10.178], [4.949, 4.838, 6.55], [10.107, 4.908, 9.932], [9.481, 3.463, 7.648], [6.614, 1.457, 5.752], [8.233, 0.871, 7.729], [0.058, 4.29, 5.362], [7.254, 10.067, 9.955], [4.283, 0.316, 12.134], [3.752, 7.819, 9.345], [1.112, 4.947, 7.73], [1.286, 8.006, 6.082], [9.954, 1.403, 10.68], [3.73, 2.214, 10.383], [4.82, 10.1, 6.117], [6.773, 6.34, 7.515], [7.706, 5.743, 10.243], [9.896, 7.604, 9.792], [9.26, 3.594, 6.031], [5.319, 1.043, 6.607], [2.703, 3.076, 9.469], [1.654, 7.849, 14.704], [3.18, 1.394, 11.672], [9.29, 6.03, 7.713], [9.034, 8.709, 6.004], [0.013, 8.662, 5.354], [8.076, 6.075, 6.631], [2.578, 8.879, 5.694], [1.52, 6.485, 5.605], [8.101, 0.973, 6.107], [6.171, 9.161, 12.308], [2.046, 7.716, 13.163], [9.677, 7.84, 12.521], [0.684, 8.546, 12.524], [3.565, 8.89, 8.123], [4.25, 2.17, 6.211], [1.895, 0.529, 11.139], [7.135, 4.786, 13.008], [6.861, 5.786, 21.681], [5.056, 4.135, 18.042], [4.149, 6.024, 21.781], [4.729, 9.581, 18.003], [2.752, 5.842, 16.369], [7.69, 4.377, 18.661], [5.212, 7.338, 17.652], [4.266, 2.121, 21.82], [8.173, 0.672, 21.823], [7.034, 2.206, 16.345], [5.757, 6.845, 14.574], [9.67, 9.5, 18.184], [2.459, 7.089, 18.754], [6.93, 7.714, 20.994], [1.367, 3.98, 20.212], [5.227, 7.736, 22.214], [10.447, 3.904, 21.8], [5.79, 9.422, 16.068], [2.8, 2.436, 12.81], [1.283, 4.345, 16.521], [9.393, 7.625, 14.092], [10.419, 9.636, 14.484], [8.188, 1.828, 19.529], [0.281, 4.026, 14.69], [9.523, 9.494, 21.616], [0.139, 6.094, 16.486], [3.882, 5.732, 18.087], [10.473, 7.662, 18.454], [8.426, 2.665, 17.756], [7.989, 8.472, 22.387], [8.276, 6.597, 19.85], [9.139, 5.523, 21.374], [5.656, 2.37, 20.387], [2.106, 0.374, 16.706], [2.68, 2.53, 20.738], [4.859, 5.811, 19.966], [10.268, 0.989, 13.273], [2.295, 5.436, 21.218], [2.944, 0.413, 21.98], [8.448, 9.427, 19.905], [6.351, 4.292, 20.232], [7.99, 6.003, 16.299], [3.414, 10.005, 19.618], [0.31, 2.282, 19.714], [10.222, 7.183, 21.86], [4.138, 9.35, 21.45], [6.562, 7.514, 16.209], [7.393, 10.62, 16.287], [4.596, 4.071, 22.295], [5.457, 0.431, 21.94], [7.984, 3.711, 21.279], [2.988, 9.056, 16.918], [2.214, 4.339, 18.4], [9.189, 5.877, 18.007], [2.164, 2.524, 16.126], [9.35, 2.216, 21.157], [0.306, 9.239, 16.409], [0.171, 0.766, 21.768], [1.58, 0.286, 14.79], [5.305, 5.287, 13.491], [6.793, 0.531, 20.314], [1.558, 7.562, 16.844], [7.846, 0.793, 12.21], [2.842, 7.764, 21.676], [1.652, 0.634, 20.247], [0.992, 10.689, 18.368], [1.259, 7.241, 20.469], [5.764, 9.185, 20.047], [3.969, 0.856, 17.22], [10.473, 5.466, 19.755], [0.801, 9.21, 20.583], [6.366, 0.319, 18.253], [4.3, 5.484, 11.742], [3.483, 8.402, 12.818], [4.83, 2.752, 16.463], [1.268, 2.292, 14.079], [7.564, 3.83, 11.058], [8.089, 8.741, 17.148], [9.031, 5.315, 14.263], [4.739, 3.972, 14.741], [9.943, 3.916, 17.434], [9.086, 0.786, 17.292]]}, "notes_on_the_results": {"known_limit": "Where our DFT code holds a lanthanide's 4f shell in the core, it uses pslibrary's PAW files with an added f projector. That projector was set by agreement with VASP, so a repeat in VASP isn't wholly independent. "}, "run_times": ["melt and quench of 2 cells with the learned potential PET-MAD, 64 runs (154 atoms): 1,740 to 5,097 s each on 4 vCPUs (AMD EPYC, Intel Xeon).", "r²SCAN relaxation in our DFT code, 128 runs (154 atoms): 79 to 1,364 s each on 16 vCPUs (AMD EPYC, Intel Xeon).", "HSE06 single point in our DFT code, 4 runs (154 atoms): 399 to 471 s each on 16 vCPUs (AMD EPYC)."]}